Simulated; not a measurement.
{"formula": "AlTiO3", "space_group": "P1", "property": "a calculation that gave no result", "of": {"calculation": "magnetocrystalline anisotropy", "settings": {"functional": "r2SCAN", "self-consistent": false}}, "method": {"name": "magnetocrystalline anisotropy, for the crystal as relaxed in r²SCAN+U (U = 1.4 eV on Ti)", "program": "dft"}, "notes": ["The remaining notes are on the crystal's structure and ground state.", "The crystal's structure is within 0.1 Å of space group P-1.", "r²SCAN+U can choose the wrong magnetic order, or give one to a crystal that really has none.", "A U can give moments to a compound with one d electron that really has none, as it does the metal SrVO₃, and VO₂, whose ions really pair.", "With a U, an order of the d orbitals can distort a crystal far more than it really does."], "structure": {"cell": {"a": 4.926, "b": 4.933, "c": 5.328, "alpha": 63.46, "beta": 63.83, "gamma": 60.2}, "sites": [["Al", "1a", 0, 0, 0], ["Al", "1a", 0.3038, 0.3044, 0.0909], ["Ti", "1a", 0.5147, 0.5011, 0.4851], ["Ti", "1a", 0.7854, 0.8113, 0.6061], ["O", "1a", 0.1069, 0.7061, 0.8117], ["O", "1a", 0.2078, 0.5893, 0.2889], ["O", "1a", 0.3817, 0.0916, 0.8098], ["O", "1a", 0.6009, 0.9258, 0.2712], ["O", "1a", 0.7113, 0.3762, 0.8073], ["O", "1a", 0.9366, 0.199, 0.2771]], "relaxed_in": "r²SCAN+U (U = 1.4 eV on Ti)", "starting_structure": "a calculated one from the Alexandria database"}, "ground_state": {"method": "r²SCAN+U", "program": "dft", "energy_above_hull_meV_per_atom": 33, "magnetic_order": "antiferromagnetic"}, "notes_on_the_results": {"notes": ["The anisotropy is not settled, since second variation couldn't be solved, and self-consistent runs alone aren't made for an order of so low a symmetry. The finest k-mesh has 80 points, with a smearing of 0.05 eV.", "The remaining notes are on the crystal's structure and ground state.", "The crystal's relaxation began in space group R-3 with 10 atoms in the primitive cell, and didn't keep that symmetry."]}, "run_times": {"this_calculation": ["r²SCAN single point with force-theorem magnetic anisotropy, stopped by an error (20 atoms, 60 k-points, spin-polarised): 76 s on 16 vCPUs (AMD EPYC).", "r²SCAN single point, 2 runs (20 atoms, spin-polarised): 22 s (60 k-points) and 44 s (80 k-points) on 16 vCPUs (AMD EPYC).", "pymatgen, Ewald sums of magnetic dipoles: 1 s on 4 vCPUs (AMD EPYC).", "Together these used 38 vCPU-minutes."]}}